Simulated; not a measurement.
{"conductor": "NiSi2 (fluorite)", "grain_boundary": "asymmetric 50.1° boundary (2 -3 0)/(-2 8 -7) (Σ39)", "series": ["Asymmetric high-angle grain boundaries in NiSi2 (fluorite)", "The asymmetric 50.1° boundary (2 -3 0)/(-2 8 -7) (Σ39) in cubic conductors"], "method_of_the_energies": "Plane-wave PAW DFT in our DFT code, at 0 K, without vibrations or spin–orbit coupling. The periodic cell has 360 atoms, and two boundaries about 15 Å apart, which an inversion makes alike. r²SCAN relaxed its atoms (to 0.015 eV/Å, on a coarser mesh, and without the program's test for saddles) and its third vector. The energies are single points on a mesh of 14 k-points in the whole zone, in a single layer along the normal, with a Gaussian smearing of 0.15 eV extrapolated to none, and with the search for lower electronic states on. Those in PBEsol and RPBE are on r²SCAN's structures, scaled evenly to each method's own bulk volume. The plane waves fade out smoothly around 480 eV in r²SCAN, 450 eV in PBEsol and 450 eV in RPBE. The boundary's energy is the excess over the perfect crystal, on the same k-points in the plane, so that much of their error cancels.", "method_of_the_resistance": "Landauer transmission at zero bias between two semi-infinite perfect crystals, from plane-wave PAW DFT in our DFT code, in r²SCAN, PBEsol and LAK (the meta-GGA of Lebeda, Aschebrock and Kümmel), all on one structure. The junction's potential comes from a slab of 545 atoms, with about 15 Å or more of each crystal, k-points that span 38 Å or more, a Gaussian smearing of 0.1 eV and no search for lower electronic states. Each crystal's potential comes from a bulk run of its own. The plane waves fade out smoothly around 480 eV in r²SCAN, 360 eV in PBEsol and 570 eV in LAK. The conductance per area, G, is averaged over the electrons' energies at 300 K, with the atoms at rest, and is summed over 32 inequivalent k-points in r²SCAN, on a fixed mesh of 10×6. With G₁ and G₂ the perfect crystals' ballistic conductances, the specific resistance is 1/G − (1/G₁ + 1/G₂)/2, a formula that takes the arriving electrons' directions to be randomised. 1 fΩ m² is 10⁻¹⁵ Ω m². The junction is one boundary of the periodic cell, cut midway to the next on each side, and not relaxed again. The program's second, refined self-consistent run was left out.", "structure_found_by": "Learned potentials only proposed the structures. 4 independent searches, and one more from their best, made 5,459 trials on the learned PET-MAD-XS, many with annealing, that varied the grains' slide and the boundary's number of atoms, and exchanged unlike atoms, at the crystal's own composition. The learned PET-MAD ranked the best, and another learned potential annealed the lowest again. r²SCAN relaxed 27 candidates, and this is the lowest that ended soundly, as the relaxation's mesh ranked them. No larger repeat was tried, and the search kept the boundary to a layer about 10 Å thick.", "tests": "These tests began from our usual meshes, which have a single layer of k-points along the normal. We tested one randomly drawn high-angle boundary in each of nine conductors, in r²SCAN. Grains about 1.7 times as thick changed the energy by at most 3%. Outside MoSi2, they changed the resistance by 4% in Cu and by under 2% in the rest. In six, 18 Å of each crystal in place of 11, and a finer sum over k-points, each changed the resistance by under 1%. MoSi2's changed by 7% with a longer slab and by 2% with a finer sum. Searches twice as long, from other seeds, changed the energy by at most 1.9% for eight boundaries in elemental metals and eight in compounds, but two of their resistances by 5 and 9%. For one boundary each in CoAl, RhAl, IrAl, NiSi and NiSi2, 22 Å of each crystal in place of 15 changed the resistance by at most 0.4%, though a crystal's potential had strayed by up to 0.5 eV. On 15 ordered grain boundaries in 11 conductors, 25 Å of each crystal in the slab changed the resistance by at most 0.5%. As a second code, SIESTA with TBtrans repeated 21 of our smaller general boundaries and faults in PBEsol, on the same structures and by the same formula. Of those, 9 had guests, and all were drawn at random. Our DFT code's whole resistance differed from SIESTA's by a median 0.9%, and by at most 19%.", "lab_check": "We found no usable measurement of the resistance of a boundary or fault in such a compound. On elemental metals' clean boundaries this method missed its lab check, as in earlier studies, since real polycrystals resisted up to several times as much. These energies haven't been compared with measurements.", "geometry": {"chosen": "At random, from the boundaries with unlike planes on the two sides that fit a small periodic cell, are turned by over 15° and lie over 10° from a symmetric one, leaving out those near Σ3 to Σ11. It stands for a general boundary, but isn't a draw from a real film's.", "lower grain": {"plane": "(2 -3 0)", "along_x": "[3 2 1]"}, "upper grain": {"plane": "(-2 8 -7)", "along_x": "[-3 1 2]"}, "disorientation_deg": 50.1, "that_smallest_equivalent_rotation's_axis_from_the_boundary's_normal_deg": 90, "sigma": 39, "largest_strain_of_either_grain_in_the_plane_percent": 0.0, "r²SCAN_lattice_constants_A": [5.386, 5.386, 5.386]}, "doubts": ["Some of these results are doubtful; see the notes after them."], "energy_J_m2": {"r²SCAN": 1.06, "PBEsol": 1.07, "RPBE": 0.91}, "resistance": {"r²SCAN": {"specific_resistance_fOhm_m2": 3.86, "conductance_per_fOhm_m2": 0.1753, "perfect_crystal's_ballistic_conductance_per_fOhm_m2": {"lower grain": 0.53, "upper grain": 0.552}, "percent_of_channels_reflected": {"lower grain": 66.9, "upper grain": 68.3}, "percent_that_must_reflect_for_want_of_a_channel_at_the_same_wavevector_of_this_cell": {"lower grain": 6.0, "upper grain": 10.0}, "change_in_the_resistance_on_every_other_k_point_percent": -0.6}, "PBEsol": {"specific_resistance_fOhm_m2": 3.19, "conductance_per_fOhm_m2": 0.2039, "perfect_crystal's_ballistic_conductance_per_fOhm_m2": {"lower grain": 0.578, "upper grain": 0.588}, "percent_of_channels_reflected": {"lower grain": 64.8, "upper grain": 65.3}, "percent_that_must_reflect_for_want_of_a_channel_at_the_same_wavevector_of_this_cell": {"lower grain": 6.0, "upper grain": 7.0}, "change_in_the_resistance_on_every_other_k_point_percent": -2.4}, "LAK": {"specific_resistance_fOhm_m2": 4.25, "conductance_per_fOhm_m2": 0.1624, "perfect_crystal's_ballistic_conductance_per_fOhm_m2": {"lower grain": 0.516, "upper grain": 0.533}, "percent_of_channels_reflected": {"lower grain": 68.5, "upper grain": 69.5}, "percent_that_must_reflect_for_want_of_a_channel_at_the_same_wavevector_of_this_cell": {"lower grain": 6.0, "upper grain": 9.0}, "change_in_the_resistance_on_every_other_k_point_percent": -0.7}}, "its_range_across_methods_as_percent_of_their_mean": 28.1, "resistivity_that_one_such_boundary_across_a_line_every_10_nm_would_add_uOhm_cm": {"r²SCAN": 38.6, "PBEsol": 31.9, "LAK": 42.5}, "resistance_over_that_of_a_wall_that_scatters_every_electron_at_random": {"r²SCAN": 2.1, "PBEsol": 1.9, "LAK": 2.2}, "copper_by_the_same_methods": {"of": "the same boundary", "specific_resistance_fOhm_m2": {"r²SCAN": 0.241, "PBEsol": 0.239, "LAK": 0.248}, "this_one's_over_that": {"r²SCAN": 16, "PBEsol": 13, "LAK": 17}}, "another_form_of_this_boundary": {"about": "In r²SCAN, the highest form on which one of the searches ended, as the relaxation's mesh ranked them.", "energy_J_m2": 1.14, "specific_resistance_fOhm_m2": 3.85}, "the_boundary": {"about": "In r²SCAN, against the perfect crystal with as many atoms. An atom is disturbed if its dozen or so nearest neighbours lie, as a root mean square, over 0.23 Å from their places on either side, where one of the wrong element counts as missing.", "repeat's_area_A2": 156.9, "excess_volume_A3_per_A2": 0.43, "disturbed_atoms_per_nm2": 56.1, "thickness_of_their_layer_A": 10.7, "change_in_pairs_within_2.51_A_per_nm2": {"Si–Si": 11.5, "Si–Ni": -17.2, "Ni–Ni": 0.6}, "shortest_distances_A": {"Si–Si": {"here": 2.33, "in_the_bulk": 2.69}, "Si–Ni": {"here": 2.17, "in_the_bulk": 2.33}, "Ni–Ni": {"here": 2.41, "in_the_bulk": 3.81}}, "roomiest_hole's_distance_to_its_atoms_A": {"here": 2.54, "in_the_bulk": 2.33}}, "structure": {"repeat_in_the_plane_A": [[10.0765, 0.0, 0.0], [4.3185, 15.5705, 0.0]], "lower_crystal": {"fills_the_heights_below_A": -0.187, "vectors_A": [[1.4395, 5.1902, 0.0], [-8.637, 5.1902, 0.0], [-3.5987, 0.9981, 0.7469]], "atoms_A": [["Ni", 1.08, 6.687, 1.12], ["Si", 3.239, 7.486, 0.747], ["Si", 7.557, 9.083, 0.0]]}, "atoms_between_A": [["Si", 8.286, 11.684, -0.022], ["Si", 8.991, 14.272, -0.015], ["Si", 6.838, 6.48, -0.002], ["Si", 7.557, 9.091, 0.002], ["Si", 5.404, 1.298, 0.015], ["Si", 6.109, 3.886, 0.022], ["Ni", 3.241, 0.513, 0.337], ["Ni", 6.123, 10.895, 0.356], ["Ni", 4.692, 5.695, 0.373], ["Si", 5.402, 15.281, 0.682], ["Si", 4.681, 12.688, 0.693], ["Si", 3.974, 10.072, 0.716], ["Si", 3.242, 7.481, 0.717], ["Si", 2.538, 4.895, 0.768], ["Si", 1.811, 2.298, 0.771], ["Ni", 12.624, 11.871, 1.084], ["Ni", 11.174, 6.684, 1.15], ["Ni", 9.738, 1.493, 1.175], ["Si", 10.478, 11.081, 1.452], ["Si", 9.737, 8.486, 1.481], ["Si", 9.016, 5.867, 1.51], ["Si", 11.199, 13.676, 1.528], ["Si", 8.3, 3.289, 1.534], ["Si", 7.574, 0.683, 1.539], ["Ni", 7.582, 7.649, 1.829], ["Ni", 9.045, 12.852, 1.855], ["Ni", 6.151, 2.482, 1.892], ["Si", 7.581, 14.639, 2.169], ["Si", 6.869, 12.097, 2.192], ["Si", 6.152, 9.448, 2.195], ["Si", 3.978, 1.697, 2.21], ["Si", 4.703, 4.283, 2.229], ["Si", 5.43, 6.846, 2.246], ["Ni", 5.4, 13.893, 2.501], ["Ni", 3.995, 8.64, 2.552], ["Ni", 2.558, 3.517, 2.613], ["Si", 12.673, 10.478, 2.953], ["Si", 13.352, 13.088, 2.967], ["Si", 10.49, 2.709, 3.009], ["Si", 11.927, 7.867, 3.015], ["Si", 11.172, 5.313, 3.038], ["Si", 9.775, 0.129, 3.065], ["Ni", 10.528, 9.704, 3.29], ["Ni", 11.954, 14.873, 3.366], ["Ni", 9.024, 4.5, 3.373], ["Si", 8.366, 8.901, 3.628], ["Si", 7.543, 6.267, 3.742], ["Si", 9.109, 11.492, 3.757], ["Si", 9.811, 14.067, 3.765], ["Si", 6.87, 3.638, 3.802], ["Si", 6.132, 1.069, 3.853], ["Ni", 3.994, 0.207, 3.929], ["Ni", 6.922, 10.637, 3.991], ["Ni", 5.408, 5.429, 4.072], ["Si", 5.515, 12.465, 4.349], ["Si", 6.174, 15.091, 4.378], ["Si", 4.75, 9.871, 4.387], ["Si", 3.999, 7.24, 4.486], ["Si", 2.714, 2.07, 4.498], ["Si", 3.229, 4.658, 4.562], ["Ni", 3.371, 11.67, 4.76], ["Ni", 0.521, 1.383, 4.887], ["Ni", 1.842, 6.498, 4.915], ["Si", 11.274, 10.964, 5.152], ["Si", 10.48, 8.323, 5.18], ["Si", 9.02, 3.091, 5.212], ["Si", 12.043, 13.509, 5.308], ["Si", 8.424, 0.467, 5.316], ["Si", 9.655, 5.719, 5.321], ["Ni", 8.297, 7.588, 5.438], ["Ni", 6.962, 2.22, 5.62], ["Ni", 9.869, 12.707, 5.622], ["Si", 7.68, 11.81, 5.823], ["Si", 5.1, 3.724, 5.849], ["Ni", 4.541, 1.52, 5.875], ["Si", 6.172, 6.781, 5.91], ["Si", 6.853, 9.339, 5.993], ["Si", 8.51, 14.64, 6.018], ["Ni", 6.343, 13.646, 6.073], ["Ni", 4.699, 8.539, 6.194], ["Si", 1.464, 4.902, 6.584], ["Si", 4.269, 12.712, 6.64], ["Si", 3.341, 10.31, 6.717], ["Si", 1.043, 2.567, 6.755], ["Si", 2.583, 7.772, 6.771], ["Si", 5.096, 15.46, 6.785], ["Ni", 11.166, 9.625, 6.912], ["Ni", 13.119, 14.574, 7.003], ["Si", 9.008, 8.859, 7.226], ["Si", 7.917, 3.661, 7.32], ["Si", 3.284, 2.39, 7.504], ["Si", 6.049, 5.076, 7.507], ["Si", 5.301, 0.702, 7.825], ["Ni", 7.593, 10.613, 7.834], ["Si", 9.805, 11.452, 7.856], ["Si", 7.386, 13.081, 7.949], ["Ni", 9.537, 13.868, 8.061], ["Si", 5.477, 9.356, 8.169], ["Ni", 7.468, 1.531, 8.201], ["Si", 11.605, 14.819, 8.536], ["Ni", 9.606, 4.823, 8.543], ["Si", 9.599, 2.469, 8.61], ["Si", 9.562, 7.085, 8.635], ["Si", 1.693, 5.685, 8.817], ["Ni", 3.999, 11.132, 8.851], ["Ni", 11.703, 7.929, 8.856], ["Si", 11.978, 10.175, 8.899], ["Si", 3.815, 13.508, 8.942], ["Si", 1.701, 0.707, 8.99], ["Si", 3.839, 3.986, 9.256], ["Si", 6.129, 11.627, 9.426], ["Ni", 3.877, 1.553, 9.538], ["Ni", 6.039, 13.981, 9.544], ["Si", 8.175, 14.832, 9.674], ["Si", 5.988, 7.395, 9.698], ["Ni", 5.883, 4.94, 9.738], ["Si", 6.046, 2.528, 9.746], ["Si", 8.268, 10.233, 9.973], ["Si", 8.084, 5.655, 10.067], ["Si", 10.33, 13.377, 10.166], ["Ni", 8.201, 7.947, 10.282], ["Si", 8.166, 0.956, 10.301], ["Ni", 10.421, 11.11, 10.316], ["Si", 10.354, 8.756, 10.489], ["Si", 10.325, 4.081, 10.541], ["Si", 12.606, 11.91, 10.562], ["Ni", 12.453, 14.225, 10.653], ["Ni", 10.371, 1.71, 10.656], ["Si", 2.471, 7.286, 10.865], ["Ni", 2.411, 4.881, 10.918], ["Si", 4.576, 14.976, 10.925], ["Si", 2.439, 2.548, 11.045], ["Si", 4.586, 10.328, 11.046], ["Si", 4.551, 5.764, 11.379], ["Ni", 4.573, 8.056, 11.44], ["Si", 6.776, 13.432, 11.539], ["Ni", 6.785, 11.112, 11.588], ["Si", 4.603, 1.016, 11.601], ["Si", 6.723, 8.799, 11.739], ["Si", 6.7, 4.197, 11.779], ["Ni", 8.93, 14.263, 11.822], ["Si", 8.939, 11.929, 11.876], ["Ni", 6.746, 1.857, 11.923], ["Si", 11.046, 15.095, 12.185], ["Ni", 8.903, 4.916, 12.233], ["Si", 8.922, 7.235, 12.248], ["Si", 8.918, 2.606, 12.283], ["Si", 11.102, 10.401, 12.396], ["Si", 11.075, 5.752, 12.559], ["Ni", 11.076, 8.071, 12.593], ["Si", 13.22, 13.556, 12.69], ["Ni", 3.171, 11.236, 12.721], ["Si", 0.995, 1.101, 12.804], ["Si", 3.141, 8.899, 12.951], ["Si", 3.148, 4.233, 13.05], ["Ni", 5.294, 14.35, 13.087], ["Si", 5.316, 11.995, 13.133], ["Ni", 3.145, 1.909, 13.192], ["Si", 7.461, 15.153, 13.371], ["Si", 5.306, 7.34, 13.45], ["Ni", 5.302, 5.012, 13.506], ["Si", 5.312, 2.7, 13.55], ["Si", 7.488, 10.431, 13.664], ["Ni", 7.481, 8.104, 13.858], ["Si", 7.472, 5.779, 13.886], ["Si", 9.645, 13.589, 13.901], ["Ni", 9.644, 11.255, 13.987], ["Si", 7.466, 1.179, 14.048], ["Si", 9.634, 8.926, 14.185], ["Ni", 11.776, 14.42, 14.318], ["Si", 11.797, 12.078, 14.342], ["Si", 9.624, 4.284, 14.356], ["Ni", 9.626, 1.955, 14.426], ["Si", 13.931, 15.215, 14.646], ["Si", 11.802, 7.414, 14.677], ["Ni", 1.713, 5.097, 14.703], ["Si", 1.703, 2.776, 14.792], ["Si", 3.892, 10.526, 14.84], ["Ni", 3.875, 8.211, 15.086], ["Si", 3.877, 5.882, 15.128], ["Si", 6.024, 13.659, 15.154], ["Ni", 6.043, 11.323, 15.255], ["Si", 3.869, 1.242, 15.301], ["Si", 6.036, 8.987, 15.437]], "upper_crystal": {"fills_the_heights_above_A": 15.431, "vectors_A": [[-10.0765, 0.0, 0.0], [-4.3185, -15.5705, 0.0], [2.1592, 3.1274, 0.249]], "atoms_A": [["Ni", 3.873, -1.107, 15.494], ["Si", 3.873, 1.221, 15.369], ["Si", 3.873, 5.879, 15.12]]}}, "notes_on_the_results": {"doubts": ["Fewer than two of the independent searches ended on a form that r²SCAN puts within 0.03 J/m² of this one, so a lower one may well exist.", "The disturbed atoms spread over 11 Å, which leaves on average only 5 Å of undisturbed crystal between one boundary and the next, so thicker grains may give other values.", "In r²SCAN, PBEsol and LAK: a crystal's potential in the slab strays from its bulk's by over 0.15 eV somewhere, so the slab may be too short."]}, "run_times": ["r²SCAN relaxation of the bulk, in our DFT code (3 atoms): 10 s on 16 vCPUs (AMD EPYC).", "search for the boundary's low forms, on the learned potentials PET-MAD-XS and PET-MAD, 5 runs: 9,209 to 9,331 s each on 32 vCPUs (AMD EPYC).", "anneals by molecular dynamics, and relaxations with a learned potential, and not DFT, 3 runs (360 to 372 atoms): 474 to 566 s each on one shared H100.", "r²SCAN relaxation of a form of the boundary, in our DFT code, 27 runs (360 to 390 atoms): 14 to 24 s each on one H100.", "r²SCAN single points of the grains' perfect crystals, in our DFT code (3 atoms): 11 s on one H100.", "r²SCAN single point of the bicrystal, in our DFT code, 2 runs (360 to 372 atoms): 2,019 to 3,162 s each on 32 vCPUs (Intel Xeon).", "r²SCAN single points of the grains' perfect crystals, in our DFT code (3 atoms): 52 s on 16 vCPUs (AMD EPYC).", "PBEsol relaxation of the bulk, in our DFT code (3 atoms): 11 s on one H200.", "PBEsol single point of the bicrystal, in our DFT code (360 atoms): 44 s on one H100.", "PBEsol single points of the grains' perfect crystals, in our DFT code (3 atoms): 41 s on 16 vCPUs (AMD EPYC).", "RPBE relaxation of the bulk, in our DFT code (3 atoms): 7 s on one H200.", "RPBE single point of the bicrystal, in our DFT code (360 atoms): 42 s on one H100.", "RPBE single points of the grains' perfect crystals, in our DFT code (3 atoms): 52 s on 16 vCPUs (AMD EPYC 9755).", "r²SCAN transmission in our DFT code, 2 runs (545 to 551 atoms): 518 to 536 s each on one H100.", "PBEsol transmission in our DFT code (545 atoms): 218 s on one H100.", "LAK transmission in our DFT code (545 atoms): 759 s on one H100."]}